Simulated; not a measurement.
{"formula": "Sc2ZrGa4", "space_group": "Immm", "property": "orbital make-up of the electronic states", "method": {"name": "r²SCAN, with Löwdin's projections of the states", "program": "our DFT code", "known_error": "In our tests on 61 crystals, our DFT code and VASP agreed within 0.05 eV on a centre and 1 point on a share nine times in ten, but another choice of orbitals often changes a share by 10 to 60% of itself, and typically moves a centre by 0.1 eV, or by 0.3 for an early metal's d and 0.7 for a metal's p."}, "notes": ["Our DFT code projects the states on free atoms' orbitals, made orthogonal by Löwdin's method, and our own script averages over energy, so counts and shares are approximate.", "A shell's centre is the mean energy of the middle 80% of its filled states, over all its element's atoms, and its marks are the means around their 10% and 90% points. Its count includes its share of the bonds, so a formally empty shell has one too.", "Energies are from the Fermi level, and states are counted down to −17 eV. A shell may have gaps between its marks, so its centre is a mean and needn't be a level. Weight in a distant band can pull a mark far out, and the centre too.", "Densities of states are of both spins, and are converged to about 5%, except beside narrow peaks and in dips. Those at the Fermi level are averaged over about 0.1 eV, so beside a steep edge they take in its tail.", "The rest of the states lies in shells that aren't named, such as most elements' outer s, or in no orbital, as between the atoms. Most metals' empty p shells aren't projected on, so their neighbours' counts and shares take in part of that weight.", "The d shell of Sc is wide enough to take in part of the neighbours' states, so its weight in the filled states and at the Fermi level can be too high."], "caution": "The crystal's structure or ground state is in some doubt; see the notes after the results.", "structure": {"cell": {"a": 3.825, "b": 3.96, "c": 17.481}, "sites": [["Sc", "4i", 0, 0, 0.3122], ["Zr", "2b", 0, 0.5, 0.5], ["Ga", "4i", 0, 0, 0.148], ["Ga", "4j", 0.5, 0, 0.4329]], "relaxed_in": "r²SCAN", "starting_structure": "a calculated one from the Alexandria database"}, "values": {"filled_shells": {"Sc 3d": {"electrons_per_atom": 1.8, "centre_eV": -1.46, "lower_mark_eV": -5.1, "upper_mark_eV": -0.2}, "Zr 4d": {"electrons_per_atom": 3.0, "centre_eV": -1.71, "lower_mark_eV": -5.9, "upper_mark_eV": -0.3}, "Ga 4s": {"electrons_per_atom": 1.0, "centre_eV": -7.02, "lower_mark_eV": -9.5, "upper_mark_eV": -3.1}, "Ga 4p": {"electrons_per_atom": 2.5, "centre_eV": -2.85, "lower_mark_eV": -7.3, "upper_mark_eV": -0.8}}, "states_at_the_fermi_level_per_eV_per_atom": 0.51, "mean_states_per_eV_per_atom_in_ranges_from_the_fermi_level": {"−1.5 to 0 eV": 0.63, "−0.3 to 0 eV": 0.62, "0 to 0.3 eV": 0.44, "0 to 1.5 eV": 0.45}, "shares_at_the_fermi_level_percent": {"Sc 3d": 51, "Ga 4p": 22, "Zr 4d": 21, "Ga 4s": 1, "the rest": 4}, "states_at_the_fermi_level_per_eV_per_atom_of_its_element": {"Sc 3d": 0.92, "Zr 4d": 0.76, "Ga 4s": 0.013, "Ga 4p": 0.2}}, "ground_state": {"method": "r²SCAN", "program": "our DFT code", "energy_above_hull_meV_per_atom": 44, "magnetic_order": "antiferromagnetic", "kind_of_order_is_decided_in_this_method": false}, "notes_on_the_results": {"notes": ["Within 1.5 eV of the Fermi level the density of states, per eV and atom and averaged over about 0.1 eV, is highest (0.73) at the lower end of that range. Within 1.5 eV of the Fermi level it is lowest (0.30) at +1.05 eV.", "The remaining notes are on the crystal's structure and ground state.", "The magnetic order is undecided, since the lowest states are too close to rank with confidence. DFT often gives a metal weak moments that the real one lacks, so this one's may not be real."]}, "run_times": {"this_property": ["Our DFT code, r²SCAN single point with density of states (14 atoms, 243 k-points, 1,156-point k-mesh for the density of states, spin-polarised): 59 s on 16 vCPUs (AMD EPYC)."]}}